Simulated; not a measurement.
{"formula": "IrZnB", "space_group": "P2_1/m", "property": "Mössbauer parameters", "of": {"nucleus": "193Ir"}, "method": {"name": "r²SCAN", "program": "dft", "known_error": "These runs use's own PAW data, which differ from the ground state's."}, "notes": ["Spin–orbit coupling is left out, which can move the gradients at and beside Ir. In our tests it moved some heavy elements' by next to nothing, and Bi's in Bi₂Se₃ by over half."], "values": {"sites": {"Ir": {"isomer_shift_mm_per_s": -0.22, "quadrupole_splitting_mm_per_s": -3.88, "Vzz_1e21_V_per_m2": -22.9, "asymmetry": 0.79, "Vzz_axis": "towards a neighbouring B"}}}, "structure": {"cell": {"a": 4.204, "b": 2.899, "c": 5.922, "beta": 99.33}, "sites": [["Ir", "2e", 0.1779, 0.25, 0.1708], ["Zn", "2e", 0.7392, 0.25, 0.4445], ["B", "2e", 0.6452, 0.25, 0.0483]], "relaxed_in": "r²SCAN", "starting_structure": "a calculated one from the Alexandria database"}, "ground_state": {"method": "r²SCAN", "program": "dft", "energy_above_hull_meV_per_atom": 33, "magnetic_order": "none"}, "notes_on_the_results": {"notes": ["The parameters are for atoms at rest. Velocities are for the γ ray of 73 keV. The splitting has the sign of eQVzz, for the ground level's tabulated quadrupole moment Q of +751 mb (Stone, IAEA, INDC(NDS)-0833, 2021).", "By Löwdin's projections in the DFT code, Ir's d orbitals hold 8.00 electrons, and dxy + dx²−y² − (dxz + dyz)/2 − dz² is +0.09, with z along the axis of Vzz. These counts move charge from anions to cations, so they compare only between sites with like neighbours, and to about 0.03 electron. A positive imbalance makes Vzz more positive, but uneven p orbitals, which aren't counted, often outweigh it.", "The isomer shift is against Ir metal, from the density at the nucleus by a straight line that is fitted to the measured shifts of 7 sites. So few sites make the known error itself unsure, and five of them are complex ions, which we calculated in salts of our own choice."]}, "run_times": {"this_property": ["r²SCAN single point with electric field gradients (6 atoms, 5,610 k-points): 2.6 min on 4 vCPUs (Intel Xeon).", "r²SCAN single point with electric field gradients on a coarser k-mesh as a check (6 atoms, 2,560 k-points): 35 s on 4 vCPUs (Intel Xeon).", "r²SCAN single point (6 atoms, 1,260 k-points): 28 s on 4 vCPUs (AMD EPYC).", "Together these used 15 vCPU-minutes."]}}